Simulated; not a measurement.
{"formula": "La3SbO7", "space_group": "Cmcm", "property": "orbital make-up of the electronic states", "method": {"name": "r²SCAN, with Löwdin's projections of the states", "program": "our DFT code", "known_error": "In our tests on 61 crystals, our DFT code and VASP agreed within 0.05 eV on a centre and 1 point on a share nine times in ten, but another choice of orbitals often changes a share by 10 to 60% of itself, and typically moves a centre by 0.1 eV, or by 0.3 for an early metal's d and 0.7 for a metal's p."}, "notes": ["Our DFT code projects the states on free atoms' orbitals, made orthogonal by Löwdin's method, and our own script averages over energy, so counts and shares are approximate.", "A shell's centre is the mean energy of the middle 80% of its filled states, over all its element's atoms, and its marks are the means around their 10% and 90% points. Its count includes its share of the bonds, so a formally empty shell has one too.", "What a shell has below the lowest energy that is counted, as in the 2s bands of N, O and F, is left out, so its count can be short.", "Energies are from the valence-band top, and states are counted down to −12 eV, or −17 for Sb 5s. A shell may have gaps between its marks, so its centre is a mean and needn't be a level. Weight in a distant band can pull a mark far out, and the centre too.", "The shares of the highest filled and the lowest empty state are means over any states that are degenerate with them. Those within 0.3 eV can differ, since a flatter band nearby can outweigh that state.", "The rest of the states lies in shells that aren't named, such as most elements' outer s, or in no orbital, as between the atoms. Most metals' empty p shells aren't projected on, so their neighbours' counts and shares take in part of that weight.", "The d shell of La is wide enough to take in part of the neighbours' states, so its weight in the filled states can be too high.", "The f shell of La is empty in the free atom, so its count is mixed in from other states, and its weight in the filled states depends much on the projection.", "r²SCAN puts the empty f levels of La too low, so their share of the lowest empty states can be too high.", "These states are calculated without spin–orbit coupling, which would split Sb 5p.", "The remaining notes are on the crystal's structure and ground state.", "A crystal with this formula and space group has been made, but this one began from another, predicted structure, and needn't have the same arrangement of atoms.", "The gap in r²SCAN is typically 20 to 30% too narrow, by our tests."], "caution": "The crystal's structure or ground state is in some doubt; see the notes after the results.", "values": {"filled_shells": {"La 5d": {"electrons_per_atom": 1.1, "centre_eV": -1.99, "lower_mark_eV": -3.5, "upper_mark_eV": -0.9}, "La 4f": {"electrons_per_atom": 0.2, "centre_eV": -1.03, "lower_mark_eV": -2.6, "upper_mark_eV": -0.3}, "Sb 5s": {"electrons_per_atom": 0.7, "centre_eV": -7.44, "lower_mark_eV": -9.5, "upper_mark_eV": -5.6}, "Sb 5p": {"electrons_per_atom": 1.1, "centre_eV": -4.06, "lower_mark_eV": -5.5, "upper_mark_eV": -2.9}, "O 2p": {"electrons_per_atom": 4.9, "centre_eV": -1.63, "lower_mark_eV": -3.8, "upper_mark_eV": -0.5}}, "shares_within_0.3_eV_of_the_valence_band_top_percent": {"O 2p": 90, "La 4f": 4, "La 5d": 2, "the rest": 5}, "shares_within_0.3_eV_of_the_conduction_band_bottom_percent": {"Sb 5s": 29, "O 2p": 25, "La 5d": 19, "La 4f": 5, "the rest": 22}, "shares_of_the_highest_filled_state_percent": {"O 2p": 91, "La 4f": 5, "La 5d": 1, "the rest": 4}, "shares_of_the_lowest_empty_state_percent": {"Sb 5s": 28, "O 2p": 24, "La 5d": 17, "La 4f": 3, "the rest": 28}}, "structure": {"cell": {"a": 7.762, "b": 11.089, "c": 7.835}, "sites": [["La", "4a", 0, 0, 0], ["La", "8g", 0.2357, 0.2648, 0.25], ["Sb", "4b", 0, 0.5, 0], ["O", "4c", 0, 0.1335, 0.25], ["O", "4c", 0, 0.4447, 0.25], ["O", "4c", 0, 0.8717, 0.25], ["O", "16h", 0.1873, 0.3791, 0.5266]], "relaxed_in": "r²SCAN", "starting_structure": "a calculated one from the Alexandria database"}, "ground_state": {"method": "r²SCAN", "program": "our DFT code", "energy_above_hull_meV_per_atom": 5, "magnetic_order": "none"}, "notes_on_the_results": {"notes": ["The remaining notes are on the crystal's structure and ground state.", "The crystal lies 5 meV per atom above another structure of this formula, one from the Materials Project in space group Cmcm too but with its atoms arranged differently."]}, "run_times": {"this_property": ["Our DFT code, r²SCAN single point with density of states (22 atoms, 4×4×4 k-mesh, 567-point k-mesh for the density of states): 30 s on 16 vCPUs (AMD EPYC)."]}}